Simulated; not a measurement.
{"material": "amorphous Y₄₄Zr₂₅Al₂₂Hf₉ oxide", "family": "amorphous high-κ oxides", "design": {"base": "Y", "second": "Zr", "second_percent": 25, "third": "Al", "third_percent": 22, "fourth": "Hf", "fourth_percent": 9, "nitrogen": 0}, "nominal_atomic_percent": {"Al": 8.24, "Hf": 3.37, "O": 62.55, "Y": 16.48, "Zr": 9.36}, "method": "One cell of this glass, which learned potentials quenched from the melt and DFT then relaxed. One cell's values scatter about the glass's. Springs kept the hot anions from pairing. So fast a quench leaves more disorder than a real glass has, and the composition may really crystallise or unmix. VASP then calculated the cells in r²SCAN+rVV10 at one k-point, without spin. A cell counts as relaxed if no force is over 0.15 eV/Å. A learned potential proposes how the ions follow a strain or a field, and directions in which it slides are pinned. That can leave one cell's modulus a fifth too high. The moduli are Voigt's averages, an upper bound. Neighbours are counted within 1.32 times the cation's usual distance to its three nearest anions, and their means are over the cations. The mean bond length averages each kind of bond's median. The formation energy is from the elements' crystals and molecules, whose runs had their own cutoff and k-meshes, with no correction. The electrons' responses are plain r²SCAN's. The spectrum is of independent electrons on a finer mesh, with the empty bands raised by HSE06's shift. Tauc's line is fitted where α is 30,000 to 200,000 per cm, and no gap is given where it ends well below the cells' lowest transitions. The index is at 633 nm, from ε∞ in a finite field, with that spectrum's dispersion.", "check_against_measurements": {"summary": "Against measurements on dense films and bulk glasses of oxides and oxynitrides, this method's mean error, and its root-mean-square error in a change, were: density 1% low and 5% (45 cases); Young's modulus 18% low and 21% (29 cases); index 1% high and 3% (34 cases); dielectric constant κ 3% low and 37% (76 cases); Tauc gap 13% low and 23% (31 cases, and 1 with no value). Over amorphous materials of all sorts, they were 1% high and 2% for 50 bond lengths, and 1% high and 13% for 53 coordination numbers. No formation energy or thermal conductivity was compared.", "properties": {"density": {"bar": "met", "least_change_taken_as_resolved": "12%"}, "Young's modulus": {"bar": "missed, with an error in a change of 21% (23% among films), against a bar of 11% and 64% for predicting no change", "least_change_taken_as_resolved": "26%"}, "refractive index": {"bar": "missed, with an error in a change of 4.1% among films, against a bar of 3.5% and 19% for predicting no change", "least_change_taken_as_resolved": "7%"}, "dielectric constant κ": {"bar": "missed, with an error in a change of 37% (45% among films), against a bar of 15% and 90% for predicting no change", "least_change_taken_as_resolved": "57%"}, "Tauc gap": {"bar": "missed, with an error in a change of 23%, against a bar of 9% and 39% for predicting no change", "least_change_taken_as_resolved": "26%"}, "mean bond length": {"bar": "missed, with an error in a change of 2.7% among films, against a bar of 2% and 22% for predicting no change", "least_change_taken_as_resolved": "4%"}, "mean coordination number": {"bar": "missed, with an error in a change of 13% (15% among films), against a bar of 10% and 69% for predicting no change", "least_change_taken_as_resolved": "17%"}}}, "atoms_in_the_cell": {"Al": 8, "Hf": 4, "O": 62, "Y": 16, "Zr": 9}, "density_g_per_cm3": 5.254, "youngs_modulus_gpa": 122.766, "mean_coordination": 5.838, "mean_bond_length_angstrom": 2.145, "formation_energy_ev_per_atom": -3.671, "static_dielectric_constant": 15.118, "refractive_index": 1.966, "tauc_gap_ev": 5.587, "bulk_modulus_gpa": 105.637, "shear_modulus_gpa": 46.99, "electronic_dielectric_constant": 3.758, "hse06_gap_between_levels_at_gamma_ev": 5.453, "failures": [], "structure_from_the_learned_potential": {"cubic_cell_side_angstrom": 10.97, "positions_angstrom": {"Al": [[6.475, 6.899, 9.901], [10.555, 10.56, 5.777], [5.613, 4.979, 5.994], [4.484, 7.296, 7.353], [6.92, 3.923, 9.023], [3.882, 2.412, 6.042], [4.846, 7.004, 2.285], [5.167, 4.547, 0.583]], "Hf": [[0.712, 8.604, 9.939], [0.14, 0.221, 1.106], [8.708, 8.253, 0.295], [2.554, 2.746, 1.114]], "O": [[9.364, 3.282, 5.678], [3.483, 6.828, 3.347], [9.481, 1.166, 2.075], [10.355, 7.173, 10.716], [0.331, 9.758, 2.709], [6.462, 9.688, 6.18], [5.499, 1.71, 6.329], [4.117, 4.117, 5.552], [0.946, 1.696, 10.887], [9.939, 9.812, 7.283], [10.034, 9.821, 10.482], [1.161, 3.999, 2.1], [6.607, 2.278, 9.661], [0.302, 7.361, 5.18], [5.613, 6.715, 6.166], [5.982, 3.053, 1.029], [9.328, 3.619, 1.053], [6.46, 4.111, 7.334], [1.274, 1.338, 2.445], [8.618, 4.269, 9.32], [3.389, 1.445, 4.619], [9.098, 1.351, 10.31], [3.898, 1.167, 1.439], [9.06, 7.121, 1.944], [8.148, 7.173, 9.475], [4.307, 8.309, 1.214], [6.811, 4.531, 4.794], [8.635, 7.203, 4.64], [9.564, 4.911, 3.4], [3.795, 8.714, 6.595], [0.897, 4.075, 4.881], [6.11, 7.845, 3.171], [3.395, 2.227, 10.165], [0.712, 6.992, 2.567], [5.724, 5.604, 1.832], [9.351, 9.726, 4.769], [4.464, 0.166, 8.756], [5.335, 10.267, 10.898], [10.921, 4.458, 7.777], [0.427, 4.869, 10.319], [1.951, 9.591, 8.664], [10.945, 1.352, 8.247], [6.041, 5.158, 10.046], [1.66, 9.937, 0.351], [3.038, 6.384, 7.648], [0.511, 7.245, 8.422], [5.865, 10.499, 3.46], [5.203, 7.633, 8.936], [3.448, 4.591, 0.199], [10.909, 1.139, 4.947], [7.314, 1.948, 4.055], [8.003, 1.22, 7.258], [8.167, 9.552, 1.791], [7.465, 10.075, 8.749], [6.731, 0.752, 1.433], [3.114, 9.686, 3.593], [9.033, 6.461, 7.146], [3.734, 3.453, 2.639], [1.257, 10.077, 5.681], [2.252, 7.474, 10.639], [2.561, 2.186, 7.172], [6.709, 7.876, 0.383]], "Y": [[10.449, 3.025, 9.756], [0.48, 2.735, 6.544], [2.218, 8.413, 2.036], [5.197, 1.827, 3.055], [2.208, 0.894, 8.883], [10.626, 5.502, 1.365], [2.605, 4.846, 3.784], [2.305, 5.577, 9.524], [8.271, 8.38, 6.482], [1.672, 8.17, 6.762], [4.917, 8.899, 4.733], [10.095, 5.455, 5.527], [3.866, 9.046, 9.983], [8.132, 0.052, 3.435], [10.508, 2.911, 3.304], [7.561, 5.928, 3.219]], "Zr": [[7.489, 2.796, 5.852], [10.241, 8.062, 3.573], [9.843, 5.975, 8.876], [9.137, 0.143, 8.666], [6.144, 0.14, 7.536], [1.925, 0.199, 4.064], [6.096, 9.56, 1.635], [7.964, 2.225, 0.72], [5.093, 1.282, 10.701]]}}, "structure_relaxed_by_dft": {"cubic_cell_side_angstrom": 10.96, "positions_angstrom": {"Al": [[6.473, 6.887, 9.903], [10.548, 10.549, 5.782], [5.605, 4.98, 5.995], [4.488, 7.299, 7.351], [6.919, 3.917, 9.017], [3.877, 2.412, 6.034], [4.844, 7.002, 2.281], [5.153, 4.535, 0.584]], "Hf": [[0.715, 8.593, 9.939], [0.128, 0.216, 1.097], [8.702, 8.251, 0.301], [2.546, 2.725, 1.115]], "O": [[9.358, 3.28, 5.688], [3.488, 6.829, 3.352], [9.463, 1.159, 2.062], [10.355, 7.178, 10.716], [0.314, 9.751, 2.702], [6.473, 9.684, 6.14], [5.492, 1.701, 6.304], [4.108, 4.118, 5.555], [0.94, 1.689, 10.872], [9.948, 9.789, 7.288], [10.022, 9.818, 10.485], [1.158, 3.985, 2.094], [6.622, 2.271, 9.655], [0.296, 7.38, 5.189], [5.617, 6.718, 6.165], [5.959, 3.033, 1.02], [9.316, 3.617, 1.041], [6.45, 4.106, 7.332], [1.27, 1.335, 2.429], [8.616, 4.264, 9.295], [3.368, 1.463, 4.608], [9.093, 1.343, 10.301], [3.89, 1.146, 1.431], [9.046, 7.106, 1.942], [8.15, 7.153, 9.486], [4.301, 8.314, 1.219], [6.801, 4.528, 4.79], [8.625, 7.19, 4.634], [9.552, 4.903, 3.398], [3.813, 8.736, 6.617], [0.892, 4.069, 4.867], [6.109, 7.846, 3.164], [3.391, 2.232, 10.153], [0.71, 6.972, 2.583], [5.717, 5.6, 1.823], [9.348, 9.712, 4.779], [4.457, 0.172, 8.745], [5.35, 10.254, 10.868], [10.933, 4.442, 7.781], [0.422, 4.876, 10.304], [1.949, 9.586, 8.663], [10.928, 1.346, 8.231], [6.045, 5.144, 10.045], [1.651, 9.924, 0.357], [3.034, 6.393, 7.628], [0.516, 7.241, 8.416], [5.853, 10.499, 3.461], [5.196, 7.611, 8.943], [3.436, 4.587, 0.2], [10.88, 1.13, 4.928], [7.324, 1.964, 4.026], [7.99, 1.202, 7.236], [8.175, 9.544, 1.798], [7.455, 10.041, 8.718], [6.724, 0.735, 1.434], [3.099, 9.683, 3.594], [9.033, 6.458, 7.145], [3.732, 3.441, 2.63], [1.27, 10.099, 5.701], [2.256, 7.464, 10.627], [2.562, 2.191, 7.17], [6.702, 7.873, 0.388]], "Y": [[10.44, 3.026, 9.746], [0.484, 2.733, 6.53], [2.212, 8.403, 2.041], [5.19, 1.816, 3.057], [2.206, 0.889, 8.863], [10.615, 5.492, 1.369], [2.597, 4.84, 3.764], [2.301, 5.571, 9.5], [8.267, 8.372, 6.476], [1.673, 8.185, 6.769], [4.903, 8.894, 4.723], [10.088, 5.45, 5.52], [3.86, 9.041, 9.973], [8.124, 0.049, 3.452], [10.485, 2.903, 3.3], [7.547, 5.924, 3.213]], "Zr": [[7.476, 2.796, 5.84], [10.219, 8.053, 3.567], [9.842, 5.971, 8.876], [9.126, 0.143, 8.652], [6.13, 0.121, 7.514], [1.91, 0.21, 4.06], [6.095, 9.56, 1.629], [7.952, 2.213, 0.725], [5.09, 1.281, 10.683]]}}, "run_times": ["melt and quench on the learned potential PET-MAD-S 1.6 (with VASP's single points, to correct its pressure), 6 runs (96 to 101 atoms): 5,768 to 7,948 s each on 4 vCPUs (AMD EPYC).", "r²SCAN+rVV10 relaxation in VASP, 6 runs (96 to 101 atoms): 329 to 530 s each on 16 vCPUs (AMD EPYC, Intel Xeon).", "r²SCAN response to a field in VASP, 4 runs (96 to 99 atoms): 1,444 to 2,175 s each on 16 vCPUs (AMD EPYC).", "r²SCAN+rVV10 force constants in VASP, 4 runs (96 to 99 atoms): 521 to 623 s each on 16 vCPUs (AMD EPYC).", "r²SCAN+rVV10 elastic constants in VASP, 6 runs (96 to 101 atoms): 805 to 1,355 s each on 16 vCPUs (AMD EPYC).", "HSE06 levels in VASP, 4 runs (96 to 99 atoms): 210 to 336 s each on 16 vCPUs (AMD EPYC).", "r²SCAN optical spectrum in VASP, 4 runs (96 to 99 atoms): 476 to 805 s each on 16 vCPUs (AMD EPYC, Intel Xeon)."]}